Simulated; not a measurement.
{"formula": "Cs2ZnGe3S8", "space_group": "P2_1/c", "property": "relaxed structure and ground state", "method": {"name": "r²SCAN+D3", "program": "dft", "in_general": "The crystal is relaxed with density functional theory in a plane-wave PAW code, using r²SCAN+D3, with spin. That is r²SCAN, a meta-GGA functional, with the D3(BJ) correction for dispersion forces. DFT starts from a learned potential's guess (PET-MAD or PET-OMat) where that lies near the starting structure, and from the starting structure too where the guess goes far. A few collinear magnetic orders are tried wherever a moment survives, and the relaxation keeps the starting symmetry unless such an order lowers it. All this is at 0 K, for perfectly ordered crystals, without zero-point energy, spin–orbit coupling or a Hubbard U. D3 adds an attraction between pairs of atoms, whose strength goes by their elements and their numbers of neighbours. It is used with Becke–Johnson damping and without its three-body term. D4 has one, but its pair terms differ too, since they depend on charges and have other fitted numbers. In the binding between layers, chains or molecules, that difference outweighed the triples in about half of 38 crystals that we compared. For some elements the pairs' strength can change abruptly with the number of neighbours, which put steps of up to 75 meV per atom in the energies of their measured crystals as we scaled the cells. Such steps turned up with Cr, Mn, Fe, Co, Ni, Ge, Mo, Tc, Ru, Pd, In, Sn, W, Re, Tl and Pb, though seldom with some of them."}, "notes": ["The dispersion term of r²SCAN+D3 can change abruptly with an atom's number of neighbours. As we scaled measured crystals' cells, this put steps of up to 5 meV per atom in the energies of some with Ge. We didn't check this crystal or its elements' references for such a step. One could make its cell and energy wrong."], "structure": {"cell": {"a": 7.263, "b": 16.979, "c": 15.25, "beta": 125.58}, "sites": [["Cs", "4e", 0.1753, 0.0597, 0.3922], ["Cs", "4e", 0.2151, 0.6523, 0.4417], ["Zn", "4e", 0.1971, 0.1457, 0.7372], ["Ge", "4e", 0.3115, 0.6463, 0.7699], ["Ge", "4e", 0.4691, 0.0221, 0.1974], ["Ge", "4e", 0.4727, 0.6848, 0.2075], ["S", "4e", 0.1986, 0.645, 0.8747], ["S", "4e", 0.1591, 0.5431, 0.6518], ["S", "4e", 0.1587, 0.7507, 0.1531], ["S", "4e", 0.3255, 0.0326, 0.8459], ["S", "4e", 0.3164, 0.2363, 0.3347], ["S", "4e", 0.3508, 0.1419, 0.1209], ["S", "4e", 0.3468, 0.5647, 0.1303], ["S", "4e", 0.3199, 0.1478, 0.627]], "relaxed_in": "r²SCAN+D3", "starting_structure": "a calculated one from the Open Quantum Materials Database", "before_relaxation": {"space_group": "P2_1/c", "cell": {"a": 7.311, "b": 17.079, "c": 14.728, "beta": 116.02}, "sites": [["Cs", "4e", 0.1329, 0.0613, 0.3893], ["Cs", "4e", 0.2206, 0.6509, 0.4546], ["Zn", "4e", 0.2406, 0.1464, 0.743], ["Ge", "4e", 0.2767, 0.6491, 0.7772], ["Ge", "4e", 0.4628, 0.0204, 0.2021], ["Ge", "4e", 0.4766, 0.6847, 0.2061], ["S", "4e", 0.1095, 0.6475, 0.8701], ["S", "4e", 0.1696, 0.5441, 0.6673], ["S", "4e", 0.1764, 0.7418, 0.175], ["S", "4e", 0.3317, 0.0344, 0.8494], ["S", "4e", 0.3411, 0.2457, 0.3546], ["S", "4e", 0.3617, 0.1408, 0.1315], ["S", "4e", 0.3883, 0.5632, 0.1346], ["S", "4e", 0.3928, 0.149, 0.6312]]}}, "values": {"volume_Å3_per_atom": 27.31, "density_g_per_cm3": 3.5, "formation_energy_eV_per_atom": -0.863, "band_gap_eV": 2.47, "least_direct_gap_eV": 2.52, "magnetic_order": "none"}, "notes_on_the_results": {"notes": ["Relaxed Cs₂ZnGe₃S₈: space group P2_1/c, 56 atoms in the primitive cell, 27.31 Å³ per atom, 3.50 g/cm³", "Neighbours: Cs1 has 10 S at 3.43 to 4.07 Å. Cs2 has 10 S at 3.57 to 3.99 Å [1 more S at 4.50 Å]. Zn has 4 S (1 at 2.32, 2 at 2.34 and 1 at 2.35 Å) [ZnS₄ tetrahedron, angles 107 to 114°]. Ge1, Ge2 and Ge3 have 4 S at 2.16 to 2.28 Å [GeS₄ tetrahedron, angles 96 to 117°]. S1 has 1 Ge at 2.18 Å, 1 Zn at 2.34 Å (Ge–S–Zn 107°) and 3 Cs (1 at 3.50, 1 at 3.57 and 1 at 4.07 Å). S2 and S7 have 2 Ge at 2.23 to 2.28 Å (84 to 101° apart) and 3 Cs at 3.60 to 4.00 Å. S3 and S6 have 2 Ge at 2.22 to 2.27 Å (84 to 100° apart) and 2 Cs at 3.64 to 3.86 Å. S4 and S5 have 1 Ge at 2.16 Å, 1 Zn at 2.34 to 2.35 Å (Ge–S–Zn 101 to 103°) and 3 Cs at 3.44 to 3.97 Å. S8 has 1 Ge at 2.18 Å, 1 Zn at 2.32 Å (Ge–S–Zn 108°) and 1 Cs at 3.43 Å. The shortest Ge–Ge distance is 3.03 Å and Zn–Ge 3.49 Å.", "DFT ends in this structure both from the starting structure and from a learned potential's guess.", "Formation energy: −0.863 eV per atom, from bcc Cs (space group Im-3m), hcp Zn (space group P6_3/mmc), Ge (space group Fd-3m) and orthorhombic S₈ (space group Fddd).", "Magnetism: no moments survive from a start with parallel spins.", "Band gap (r²SCAN+D3): 2.47 eV, indirect, from a point near k = (0.5, 0, −0.72) to Γ. The least direct gap is 2.52 eV, at Γ. Here k is in the reciprocal axes of the conventional cell."]}, "run_times": {"this_calculation": ["The learned potential PET-MAD, first guess at the structure, which DFT may not use (56 atoms): 15 s on 4 vCPUs (Intel Xeon).", "r²SCAN+D3 single point, 3 runs (56 atoms): from 31 s (36 k-points) to 68 s (8 k-points, spin-polarised) on 16 vCPUs, summing to 2.6 min.", "r²SCAN+D3 relaxation, 3 runs (56 atoms): from 14 s (6 k-points, 2 steps) to 56 s (8 k-points, 7 steps) on 16 vCPUs (AMD EPYC), summing to 93 s.", "r²SCAN+D3 single point with band energies, 3 runs (56 atoms, 8 k-points): from 26 s (bands at 17 k-points) to 51 s (bands at 31 k-points) on 16 vCPUs, summing to 2.1 min.", "s-dftd3, D3 dispersion energies at several volumes (56 atoms): 1 s on 4 vCPUs (Intel Xeon).", "Together these used 1.7 vCPU-hours."]}}